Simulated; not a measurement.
{"formula": "PdPb2", "space_group": "I4/mcm", "property": "relaxed structure and ground state", "method": {"name": "rev-vdW-DF2", "program": "VASP 6.6.1", "in_general": "The crystal is relaxed with density functional theory in VASP, a plane-wave PAW code, using rev-vdW-DF2, a nonlocal van der Waals functional, with spin. DFT starts from a learned potential's guess (PET-MAD or PET-OMat) where that lies near the starting structure, and from the starting structure too where the guess goes far. A few collinear magnetic orders are tried wherever a moment survives, and the relaxation keeps the starting symmetry unless such an order lowers it. All this is at 0 K, for perfectly ordered crystals, without zero-point energy, spin–orbit coupling or a Hubbard U. VASP gives the energies, forces and stresses, and our own optimiser moves the atoms and the cell, with the stress corrected for the finite cutoff."}, "structure": {"cell": {"a": 6.959, "c": 5.886}, "sites": [["Pd", "4a", 0, 0, 0.25], ["Pb", "8h", 0.1626, 0.6626, 0]], "relaxed_in": "rev-vdW-DF2", "starting_structure": "a measured one from the Crystallography Open Database", "before_relaxation": {"space_group": "I4/mcm", "cell": {"a": 6.865, "c": 5.844}, "sites": [["Pd", "4a", 0, 0, 0.25], ["Pb", "8h", 0.1636, 0.6636, 0]]}}, "values": {"volume_Å3_per_atom": 23.76, "density_g_per_cm3": 12.13, "formation_energy_eV_per_atom": -0.19, "band_gap_eV": 0.0, "magnetic_order": "none"}, "measured": ["Measured at an unlisted temperature: a = 6.865 Å and c = 5.844 Å (Havinga et al., Journal of the Less-Common Metals 27, 169, 1972; COD 1524520). The relaxed volume is 3.5% larger. In the measured cell, the relaxed fractional coordinates put every atom within 0.01 Å of its measured place."], "notes_on_the_results": {"notes": ["Relaxed PdPb₂: space group I4/mcm, 6 atoms in the primitive cell, 23.76 Å³ per atom, 12.13 g/cm³", "Neighbours: Pd has 2 Pd at 2.94 Å and 8 Pb at 2.99 Å. Pb has 4 Pd at 2.99 Å and 11 Pb at 3.20 to 3.71 Å.", "Formation energy: −0.190 eV per atom, from fcc Pd (space group Fm-3m, ferromagnetic in rev-vdW-DF2, unlike the real metal) and fcc Pb (space group Fm-3m).", "Magnetism: no moments. No lower state came from starting with parallel spins.", "Band gap (rev-vdW-DF2): none, so it is a metal. The density of states at the Fermi level, averaged over about 0.1 eV, is 0.54 per eV per atom."]}, "run_times": {"this_calculation": ["VASP, rev-vdW-DF2 single point, 4 runs (6 atoms): from 43 s (192 k-points, light settings) to 1.7 min (7×7×7 k-mesh) on 16 vCPUs, summing to 4.5 min.", "The learned potential PET-OMat, finite-difference Hessian to precondition DFT's relaxation, 2 runs (6 atoms): 8 to 9 s each on 4 vCPUs (Intel Xeon).", "VASP, rev-vdW-DF2 relaxation, 2 runs (6 atoms): 2.2 min (144 k-points, 3 steps) and 3.7 min (7×7×7 k-mesh, 4 steps) on 16 vCPUs (Intel Xeon).", "VASP, rev-vdW-DF2 single point with band energies (6 atoms, 7×7×7 k-mesh, bands at 95 k-points): 2.5 min on 16 vCPUs (Intel Xeon).", "Together these used 3.5 vCPU-hours."]}}